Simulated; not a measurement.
{"formula": "KNaBr2", "space_group": "R-3m", "property": "relaxed structure and formation energy", "method": {"name": "r²SCAN+rVV10", "program": "dft"}, "notes": ["A learned potential took the relaxation's first steps, and DFT finished it. No distortion of lower symmetry was looked for, except any that an order of spins or orbitals brings, so the crystal may be unstable against one.", "The hull is built from a list of measured and predicted phases of these elements, in the same method. Most of those were relaxed by a learned potential and then loosely by DFT, which in a few left the potential's cell as it was.", "The formation energy is relative to bcc K, bcc Na and solid Br₂.", "Our list of phases has no other structure of this formula, so none was compared.", "The gap of a halide in r²SCAN+rVV10 is typically 25 to 35% too narrow, by our tests."], "values": {"formation_energy_eV_per_atom": -1.876, "energy_above_hull_meV_per_atom": 13, "cohesive_energy_eV_per_atom": 3.13, "band_gap_eV": 4.95, "gap_is_direct": true, "least_direct_gap_eV": 4.95, "density_g_per_cm3": 3.06, "volume_Å3_per_atom": 30.06, "magnetic_order": "none", "dimensions_of_bonding": 3, "is_polar": false, "nearest_neighbours_Å": {"Na–Br": 3.0, "K–Br": 3.23}, "neighbours": {"K": "6 Br at 3.23 Å [KBr₆ octahedron, angles 85 to 95°]", "Na": "6 Br at 3.00 Å [NaBr₆ octahedron, angles 86 to 94°]", "Br": "3 Na at 3.00 Å and 3 K at 3.23 Å"}, "lowest_mixture_of_other_formulas": [{"formula": "KBr", "space_group": "Fm-3m", "share_of_atoms": 0.5, "formation_energy_eV_per_atom": -1.979, "structure_is_from": "the Materials Project"}, {"formula": "NaBr", "space_group": "Fm-3m", "share_of_atoms": 0.5, "formation_energy_eV_per_atom": -1.8, "structure_is_from": "the Materials Project"}], "energy_above_that_mixture_meV_per_atom": 13}, "structure": {"cell": {"a": 4.373, "c": 21.778}, "sites": [["K", "3a", 0, 0, 0], ["Na", "3b", 0, 0, 0.5], ["Br", "6c", 0, 0, 0.2411]], "relaxed_in": "r²SCAN+rVV10", "before_relaxation": {"source": "a calculated one from the Alexandria database", "space_group": "R-3m", "cell": {"a": 4.474, "c": 22.248}, "sites": [["K", "3a", 0, 0, 0], ["Na", "3b", 0, 0, 0.5], ["Br", "6c", 0, 0, 0.2415]]}}, "notes_on_the_results": {"notes": ["Through its 6 Br, Na shares edges with 6 Na. That count leaves out K.", "The relaxed crystal is itself among the listed phases, one from Alexandria.", "No moments survive from a start with parallel spins.", "The band gap is direct, at Γ."], "on_the_method": {"known_error": "On compounds with a large volume per atom in our tests, it missed measured formation enthalpies by 0.06 eV per atom and volumes by 1.7% on average. Its competing phases and elements may have used any of our builds. Put on one zero, their energies agreed within 0.13 meV per atom in nine of ten, but about one magnetic run in fifty ended in another state."}}, "run_times": {"relaxation_and_ground_state": ["The learned potential PET-MAD, first guess at the structure, which DFT may not use (4 atoms): 11 s on 4 vCPUs (Intel Xeon).", "r²SCAN+rVV10 single point, 2 runs (4 atoms): 7 s (392 k-points) and 8 s (108 k-points, spin-polarised) on 4 vCPUs (Intel Xeon).", "r²SCAN+rVV10 relaxation (4 atoms, 108 k-points, 5 steps): 9 s on 4 vCPUs (Intel Xeon).", "r²SCAN+rVV10 single point with band energies, 2 runs (4 atoms, 108 k-points): 5 s (bands at 3 k-points) and 7 s (bands at 68 k-points) on 4 vCPUs (Intel Xeon).", "Together these used 3.1 vCPU-minutes."]}}